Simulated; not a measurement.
{"formula": "TiRuIrPt", "space_group": "Pmmm", "property": "relaxed structure and formation energy", "method": {"name": "r²SCAN", "program": "dft", "known_error": "On alloys and other crystals with few anions or none in our tests, it missed measured formation enthalpies by 0.05 eV per atom and volumes by 1.5% on average. Its competing phases and elements may have used any of our builds. Put on one zero, their energies agreed within 0.13 meV per atom in nine of ten, but about one magnetic run in fifty ended in another state."}, "notes": ["A learned potential took the relaxation's first steps, and DFT finished it. No distortion of lower symmetry was looked for, except any that an order of spins or orbitals brings, so the crystal may be unstable against one.", "The values with spin–orbit coupling rest on a further run, with no atom moved. All the others leave it out.", "The hull is built from a list of measured and predicted phases of these elements, in the same method. Most of those were relaxed by a learned potential and then loosely by DFT, which in a few left the potential's cell as it was.", "In our tests the cohesive energies of 22 transition metals missed by 0.4 eV per atom on average, and a compound carries its elements' errors in proportion.", "The states at the Fermi level are averaged over about 0.1 eV.", "Our list of phases has no other structure of this formula, so none was compared."], "values": {"formation_energy_eV_per_atom": -0.692, "energy_above_hull_meV_per_atom": 29, "cohesive_energy_eV_per_atom": 6.64, "band_gap_eV": 0.0, "states_at_fermi_level_per_eV_per_atom": 0.78, "unenhanced_sommerfeld_coefficient_mJ_per_K2_per_mol_of_atoms": 1.84, "density_g_per_cm3": 15.5, "volume_Å3_per_atom": 14.36, "magnetic_order": "none", "formation_energy_with_spin_orbit_eV_per_atom": -0.69, "band_gap_with_spin_orbit_eV": 0.0, "states_at_fermi_level_with_spin_orbit_per_eV_per_atom": 0.79, "dimensions_of_bonding": 3, "is_polar": false, "nearest_neighbours_Å": {"Ir–Pt": 2.72, "Ti–Ru": 2.72}, "neighbours": {"Ti": "4 Ru at 2.72 Å, 4 Ir at 2.73 Å and 4 Pt at 2.74 Å [cuboctahedron]", "Ru": "4 Ti at 2.72 Å, 4 Pt at 2.73 Å and 4 Ir at 2.74 Å [cuboctahedron]", "Ir": "4 Pt at 2.72 Å, 4 Ti at 2.73 Å and 4 Ru at 2.74 Å [cuboctahedron]", "Pt": "4 Ir at 2.72 Å, 4 Ru at 2.73 Å and 4 Ti at 2.74 Å [cuboctahedron]"}, "shortest_distances_of_other_pairs_Å": {"Ti–Ti": 3.84, "Ru–Ru": 3.84, "Ir–Ir": 3.84, "Pt–Pt": 3.84}, "lowest_mixture_of_other_formulas": [{"formula": "Ti2Ir5Pt", "space_group": "Pbam", "share_of_atoms": 0.4, "formation_energy_eV_per_atom": -0.819, "structure_is_by_analogy": true}, {"formula": "Ti2RuPt5", "space_group": "Pbam", "share_of_atoms": 0.32, "formation_energy_eV_per_atom": -0.861, "structure_is_by_analogy": true}, {"formula": "TiRu", "space_group": "Pm-3m", "share_of_atoms": 0.14, "formation_energy_eV_per_atom": -0.839, "structure_is_from": "the Materials Project"}, {"formula": "Ru", "share_of_atoms": 0.14}], "energy_above_that_mixture_meV_per_atom": 29}, "structure": {"cell": {"a": 3.838, "b": 3.849, "c": 3.888}, "sites": [["Ti", "1a", 0, 0, 0], ["Ru", "1f", 0.5, 0.5, 0], ["Ir", "1d", 0.5, 0, 0.5], ["Pt", "1g", 0, 0.5, 0.5]], "relaxed_in": "r²SCAN", "before_relaxation": {"source": "a calculated one from the Alexandria database", "space_group": "Pmmm", "cell": {"a": 3.861, "b": 3.884, "c": 3.909}, "sites": [["Ti", "1a", 0, 0, 0], ["Ru", "1f", 0.5, 0.5, 0], ["Ir", "1d", 0.5, 0, 0.5], ["Pt", "1g", 0, 0.5, 0.5]]}}, "notes_on_the_results": {"notes": ["The formation energy is relative to ω-Ti (lower in r²SCAN than its usual form), hcp Ru, fcc Ir and fcc Pt.", "No lower state came from starting with parallel or opposed spins."]}, "run_times": {"relaxation_and_ground_state": ["The learned potential PET-MAD, first guess at the structure, which DFT may not use (4 atoms): 10 s on 4 vCPUs (AMD EPYC).", "r²SCAN single point, 13 runs: from 7 s (4 atoms, 588 k-points, light settings) to 21 s (8 atoms, 294 k-points, spin-polarised, light settings) on 4 vCPUs (AMD EPYC), summing to 2.6 min.", "r²SCAN relaxation (4 atoms, 640 k-points, 5 steps): 15 s on 4 vCPUs (AMD EPYC).", "r²SCAN relaxation (4 atoms, 3,456 k-points, 5 steps): 15 s on 16 vCPUs (AMD EPYC).", "r²SCAN single point with band energies (4 atoms, 686 k-points, bands at 559 k-points): 15 s on 4 vCPUs (AMD EPYC).", "r²SCAN single point with density of states (4 atoms, 2,662 k-points): 24 s on 4 vCPUs (AMD EPYC).", "r²SCAN+SOC single point with density of states (4 atoms, 2,662 k-points): 29 s on 16 vCPUs (AMD EPYC).", "Together these used 26 vCPU-minutes."]}}